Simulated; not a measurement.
{"formula": "BaSrHfZrO6", "space_group": "P2_1", "property": "dielectric response", "method": {"name": "r²SCAN perturbation theory, at 0 K", "program": "dft", "known_error": "In our tests against measurements, in r²SCAN, electronic permittivities under 5, in transition metals' compounds, were typically 10% off (4 crystals), and static ones over 40 were from 6 to 130% too high, the largest worst (8, mostly measured at room temperature)."}, "notes": ["The indices and the reflectance, at normal incidence, hold well below the gap and above the vibrations, and the polarisability is by Clausius and Mossotti's relation. A single permittivity is a mean over directions, and the single index and the reflectance follow from the mean electronic permittivity. The principal indices are listed lowest first, and the birefringence is their spread.", "Tensors have x along a and y in the plane of a and b, and a Born tensor is that of the atom at its site's listed position, with a row for each direction of the field. An element's sites are numbered in the structure's order.", "The listed frequencies are harmonic, at Γ and transverse, with each degenerate set given once. Stability away from Γ wasn't calculated.", "The static permittivity is for a cell that keeps its shape, so it leaves out any part from a piezoelectric strain.", "The values leave out spin–orbit coupling.", "The remaining notes are on the crystal's structure and ground state.", "The gap in r²SCAN is typically 20 to 30% too narrow, by our tests."], "structure": {"cell": {"a": 5.881, "b": 5.869, "c": 8.274, "beta": 90.02}, "sites": [["Ba", "2a", 0.2453, 0, 0.0001], ["Sr", "2a", 0.2508, 0.9831, 0.4999], ["Hf", "2a", 0.2495, 0.4947, 0.2545], ["Zr", "2a", 0.2494, 0.4946, 0.7454], ["O", "2a", 0.0105, 0.7582, 0.7702], ["O", "2a", 0.0123, 0.7567, 0.2298], ["O", "2a", 0.186, 0.504, 0.4993], ["O", "2a", 0.293, 0.4949, 0.0012], ["O", "2a", 0.4876, 0.2353, 0.286], ["O", "2a", 0.4898, 0.2335, 0.714]], "relaxed_in": "r²SCAN", "starting_structure": "a calculated one from the Materials Project"}, "values": {"static_permittivity": 43.9, "electronic_permittivity": 4.29, "ionic_permittivity": 39.6, "refractive_index": 2.07, "principal_refractive_indices": [2.067, 2.068, 2.08], "birefringence": 0.013, "reflectance_below_the_gap": 0.122, "electronic_polarisability_Å3_per_formula_unit": 17.8, "static_permittivity_tensor": [[33.2, 0, -0.1], [0, 58.8, 0], [-0.1, 0, 39.7]], "electronic_permittivity_tensor": [[4.33, 0, 0], [0, 4.28, 0], [0, 0, 4.27]], "born_charges_e": [{"site": "Ba", "mean": 2.67, "tensor": [[2.78, 0.08, -0.01], [0.06, 2.69, 0], [0.01, 0, 2.56]]}, {"site": "Sr", "mean": 2.54, "tensor": [[2.58, 0.03, -0.01], [0.04, 2.48, 0], [0.01, 0, 2.55]]}, {"site": "Hf", "mean": 5.8, "tensor": [[5.84, -0.08, 0.28], [0.06, 5.76, 0.03], [-0.2, 0.04, 5.81]]}, {"site": "Zr", "mean": 5.83, "tensor": [[5.88, -0.08, -0.26], [0.05, 5.79, -0.03], [0.18, -0.04, 5.83]]}, {"site": "O1", "mean": -2.83, "tensor": [[-3.26, 1.3, -0.01], [1.31, -3.28, -0.03], [-0.01, -0.04, -1.96]]}, {"site": "O2", "mean": -2.83, "tensor": [[-3.27, 1.3, 0.03], [1.31, -3.27, 0.01], [0.03, 0.02, -1.96]]}, {"site": "O3", "mean": -2.81, "tensor": [[-1.94, -0.01, -0.01], [-0.02, -1.77, 0], [-0.02, 0, -4.72]]}, {"site": "O4", "mean": -2.82, "tensor": [[-2.13, 0, -0.01], [-0.01, -1.98, 0], [-0.01, 0, -4.34]]}, {"site": "O5", "mean": -2.78, "tensor": [[-3.25, 1.3, -0.01], [1.32, -3.21, 0], [-0.01, 0.01, -1.88]]}, {"site": "O6", "mean": -2.78, "tensor": [[-3.24, 1.3, 0.02], [1.32, -3.22, -0.02], [0.02, -0.01, -1.88]]}], "infrared_active_frequencies_cm-1": [36, 46, 58, 82, 86, 95, 102, 104, 106, 110, 111, 113, 114, 117, 121, 129, 133, 142, 181, 191, 193, 195, 198, 200, 211, 214, 217, 221, 242, 250, 266, 267, 274, 280, 281, 291, 295, 315, 332, 349, 384, 385, 398, 424, 434, 469, 497, 503, 506, 510, 522, 562, 570, 570, 735, 781, 810], "permittivity_that_each_adds": [5.36, 0.22, 0.3, 0.01, 0.03, 2.26, 1.54, 0.03, 0.16, 0.52, 1.99, 0.13, 0.01, 4.28, 0.0, 0.03, 1.93, 0.32, 0.0, 1.29, 4.29, 4.81, 0.2, 4.89, 0.16, 0.38, 0.22, 0.37, 0.08, 0.13, 0.13, 0.03, 0.3, 0.61, 0.67, 0.0, 0.09, 0.05, 0.0, 0.0, 0.0, 0.0, 0.0, 0.0, 0.0, 0.0, 0.01, 0.54, 0.0, 0.63, 0.54, 0.0, 0.0, 0.01, 0.02, 0.0, 0.0], "other_optical_frequencies_cm-1": [], "highest_polar_longitudinal_frequency_cm-1": 810}, "ground_state": {"method": "r²SCAN", "program": "dft", "energy_above_hull_meV_per_atom": 12, "magnetic_order": "none"}, "notes_on_the_results": {"notes": ["Of the 39.6 that the ions add to the mean permittivity, 5.36 comes from the vibration at 36 cm⁻¹ (kinetic energy 52% O, 34% Sr and 13% Ba), 4.89 from that at 200 cm⁻¹ (64% O and 29% Hf) and 4.81 from that at 195 cm⁻¹ (54% O, 30% Hf and 12% Zr). The polar vibrations' mean frequency, weighted by what each adds and taken over inverse squares, is 83 cm⁻¹.", "The lowest optical vibration's kinetic energy is 52% O, 34% Sr and 13% Ba, and the highest one's 100% O.", "The remaining notes are on the crystal's structure and ground state.", "An estimate puts this formula's other structure higher. It rests on a stored DFT result in the DFT code's r²SCAN+rVV10, shifted by a fit to the scale of the DFT code's r²SCAN. Only the shift depends on a structure that a learned potential relaxed."]}, "run_times": {"this_property": ["r²SCAN DFPT Γ-point phonons, permittivity and Born charges with their ground state (20 atoms, 36 k-points, further k-points of its own for the field's response): 60 s on 16 vCPUs (AMD EPYC)."]}}